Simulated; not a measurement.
{"material": "amorphous La₁O₀.₉₁N₀.₃₉ on InSb", "family": "amorphous insulators on silicon, germanium and other cubic channels", "design": {"channel": "InSb", "host": "La", "guest": "La", "share": 0.1, "nitrogen": 0.3}, "what": "band alignment of amorphous La₁O₀.₉₁N₀.₃₉ and InSb(001), as the mean of 10 stacks", "method": "A stack is periodic, with two abrupt interfaces on InSb(001), and has no native oxide, interlayer, hydrogen or fixed charge. Both of the channel's faces end in In. The insulator has just enough extra anions to take the electrons of the faces' cut bonds. The insulator was melted and quenched between the faces by the learned potential PET-MAD, with every mass set to 25 u, under restraints that keep the channel whole, its back bonds free of anions, the anions apart and the film unpolarised. Then r²SCAN relaxed it for up to about eight steps at one k-point, with the channel's inner planes held, and lined up the two sides by the potentials at their atoms. The insulator's edges are medians over 6 cells of the glass alone, which PET-MAD quenched and r²SCAN relaxed. They are from PBE0 with 1/ε∞ of exact exchange, in one snapshot of PET-MAD's zero-point and 300 K vibrations. The channel's edges are HSE06's at r²SCAN's lattice, with the valence edge raised as spin–orbit coupling raises r²SCAN's. The code is our DFT code, but for the channel's lattice and spin–orbit shift and the glass's ε∞, which are VASP's. The optical permittivity is from r²SCAN in VASP.", "check_against_measurements": {"summary": "This method failed its check, against internal photoemission from one group on 12 channels and photoemission from seven groups on silicon. Between channels, a change in the insulator's conduction edge over the channel's valence edge was 0.68 eV off (root mean square), where 0.5 was allowed and predicting no change gives 0.70. A change of insulator was 0.69 eV off for electrons, against 0.64, and 0.87 for holes, against 0.92. Without silica, both were about twice as far off as predicting no change. Against internal photoemission, the conduction edges of insulators other than silica lay 0.5 eV too low on silicon, on average, and 0.5 eV too high on germanium. Barriers for holes were 0.7 eV too high on average, and Al₂O₃'s and HfO₂'s on silicon 0.9 to 2.3 eV too high. Nine of the alloy channels weren't compared, SiGe among them. The channel's gap, which the barrier for electrons subtracts, is unchecked, as are the density, the permittivity and the bonds.", "properties": {}}, "caveats": ["The potential feels no long-range field, and it sets where the ions near the interface end up, and so the interface's dipole. Melting eight pairs again in r²SCAN moved their mean barriers by up to 0.7 eV, and the standard errors leave that out.", "A stack has a gap if r²SCAN gives it over 0.3 eV at its one k-point. The others are averaged in, and the mean is unsound if they are the majority.", "By our own rule, a cell is partly crystallised if its cations' strongest Bragg peak is over half a perfect crystal's. Glassy ones have 0.15 to 0.4 of it, and some lie between.", "The hybrid's gaps of these glasses can miss those of real films by about 2 eV either way. Silica's is 9.9 eV against a measured 8.9 (Afanas'ev and Stesmans, 2000)."], "caution": "Some of these results are doubtful; see the notes after them.", "percent_of_stacks_with_a_gap": 60.0, "channel_gap_ev": 0.017, "values": {"electron_barrier_ev": 2.077, "hole_barrier_ev": 0.706, "insulator_gap_ev": 2.8, "density_g_cm3": 5.761, "optical_permittivity": 4.998}, "standard_errors_of_sampling": {"electron_barrier_ev": 0.127, "hole_barrier_ev": 0.082, "insulator_gap_ev": 0.118, "density_g_cm3": 0.041, "optical_permittivity": 0.052}, "standard_deviation_between_stacks_ev": 0.243, "with_the_glass_edges_from": {"r2scan": {"electron_barrier_ev": 1.694, "hole_barrier_ev": 0.211}, "hse06": {"electron_barrier_ev": 1.92, "hole_barrier_ev": 0.664}, "dielectric_dependent_pbe0_at_rest": {"electron_barrier_ev": 2.127, "hole_barrier_ev": 0.834}}, "partly_crystallised_but_counted_with_the_rest": {"stacks": "1 of 10", "cells_of_the_glass": "2 of 6"}, "definitions": "The barrier for holes is the channel's valence edge less the insulator's, and that for electrons is the insulator's conduction edge less the channel's. By our own rule, the glass's valence edge passes over one filled level for every 20 anions, which in oxides usually puts it 0.2 to 0.7 eV under the highest, and with nitrogen can put it further. Its conduction edge passes over up to as many empty levels that are spread over fewer than ten atoms.", "notes_on_the_results": {"caveats": ["The channel has next to no gap in this calculation, and any that the real one has would lower the barrier for electrons."]}, "run_times": ["r²SCAN and HSE06 on the channel's crystal in our DFT code (8 atoms): 59 s on 16 vCPUs (AMD EPYC).", "melt, quench and vibrations of the glass with PET-MAD, 6 runs (92 atoms): 809 to 1,671 s each on 4 vCPUs (AMD EPYC, Intel Xeon).", "r²SCAN relaxation of the glass in our DFT code, 6 runs (92 atoms): 412 to 1,314 s each on 16 vCPUs (AMD EPYC).", "levels of the glass in our DFT code, once with HSE06 and twice with dielectric-dependent PBE0, 6 runs (92 atoms): 327 to 481 s each on 16 vCPUs (AMD EPYC).", "melt and quench of the insulator on the channel with PET-MAD, 10 runs (262 atoms): 718 to 1,520 s each on 16 vCPUs (AMD EPYC, Intel Xeon).", "r²SCAN relaxation of the stack in our DFT code, 10 runs (262 atoms): 1,442 to 2,694 s each on 16 vCPUs (Intel Xeon)."]}